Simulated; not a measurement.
{"formula": "Ca3Ga2Ge4", "space_group": "C2/m", "property": "plasma frequency and Fermi velocity", "method": {"name": "r²SCAN", "program": "The DFT code and BoltzTraP2 26.3.1", "known_error": "In our tests on 28 metals, its plasma frequencies missed the measured ones by 13% in the median and were mostly too high, most of all in the magnets Fe and FeSn, at 1.7 and 2.6 times the measured."}, "notes": ["BoltzTraP2 interpolated the bands from 6697 irreducible k-points. The sums over the Fermi surface are at 300 K, without spin–orbit coupling. The plasma frequency is Drude's, unscreened. All electrons are taken to have one mean free path λ, which isn't calculated. Correlations that make electrons heavier are left out."], "caution": "Some of these results are doubtful; see the notes after them.", "structure": {"cell": {"a": 12.04, "b": 4.054, "c": 8.733, "beta": 110.47}, "sites": [["Ca", "2a", 0, 0, 0], ["Ca", "4i", 0.3882, 0, 0.3127], ["Ga", "4i", 0.2971, 0, 0.6576], ["Ge", "4i", 0.0968, 0, 0.3874], ["Ge", "4i", 0.2943, 0, 0.9516]], "relaxed_in": "r²SCAN", "starting_structure": "a calculated one from the Alexandria database"}, "values": {"plasma_frequency_eV": 1.47, "rms_fermi_velocity_1e5_m_per_s": 4.76, "resistivity_times_mean_free_path_1e-16_ohm_m2": 121, "lowest_plasma_frequency_eV": 0.62, "highest_plasma_frequency_eV": 2.09, "resistivity_times_mean_free_path_along_best_axis_1e-16_ohm_m2": 67.7, "resistivity_times_mean_free_path_along_worst_axis_1e-16_ohm_m2": 491}, "ground_state": {"method": "r²SCAN", "program": "dft", "energy_above_hull_meV_per_atom": 50, "magnetic_order": "none"}, "notes_on_the_results": {"notes": ["The plasma frequency is 2.09 eV at 20° from [10−1], 1.30 along b and 0.62 along [101], with a root mean square of 1.47. On their own k-mesh, these sums have 0.080 states per eV and atom at the Fermi level.", "The resistivity times λ is 67.7 × 10⁻¹⁶ Ω m² at 19° from [10−1], 126 along b and 491 along [101], with a harmonic mean of 121.", "In this method it has few carriers, whose number rests on a slight overlap of the bands, so these figures are only rough."]}, "run_times": {"this_property": ["r²SCAN single point with band energies, 11 runs (9 atoms, 240 k-points): from 11 s (bands at 111 k-points) to 49 s (bands at 2,378 k-points) on 16 vCPUs (AMD EPYC), summing to 5.3 min.", "BoltzTraP2, band interpolation and Boltzmann transport, 4 runs (9 atoms, 5 bands): from 3 s (111 irreducible k-points) to 28 s (2,378 irreducible k-points) on 4 vCPUs (AMD EPYC), summing to 40 s.", "BoltzTraP2, band interpolation and Boltzmann transport (9 atoms, 5 bands, 6,697 irreducible k-points): 1.7 min on 32 vCPUs (AMD EPYC).", "Together these used 2.4 vCPU-hours."]}}